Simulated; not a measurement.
{"formula": "FeCo5", "space_group": "Cmmm", "property": "magnetocrystalline anisotropy and orbital moments", "method": {"name": "r²SCAN with spin–orbit coupling, in the projected form, by second variation, summed by tetrahedra", "program": "dft", "known_error": "On 20 ferromagnetic metals in our tests, given their measured structures and orders, it had the measured easy direction for 16 and the anisotropy constant within a factor of two for 10, but another order can reverse its sign. r²SCAN has no unique form for spins that can tilt. On 60 random magnets with small cells, in the DFT code but with smearing, older PAW data and coarser k-meshes, the spin–orbit part in its multicollinear form, which we trust less, differed from the projected form's by a median of 21%, and had the other sign for 6. In the projected form, second variation came within 10% of self-consistent runs for 56 of the 58 of those that had both."}, "notes": ["The anisotropy field is 2K/M, the magnetic hardness is √(K/μ₀M²), and the bound on the energy product is for a coercivity as large as that field.", "The anisotropy is for 0 K, and includes the dipolar energy. We haven't tested the orbital moments against measurements.", "An element's sites are numbered as they come in the structure.", "The remaining notes are on the crystal's structure and ground state.", "r²SCAN puts the magnetic metals Cr, Fe and Co too low in energy beside many of their compounds, so one that has been made can seem unstable, most of all where that element is among its competing phases.", "r²SCAN can give a metal moments that are too large, or that the real one lacks, and can choose the wrong order."], "caution": "The crystal's structure or ground state is in some doubt; see the notes after the results.", "values": {"anisotropy_constant_MJ_per_m3": 0.084, "anisotropy_energy_meV_per_magnetic_atom": 0.0058, "easy_axis": "a", "hard_axis": "b", "direction_is_clear_of_the_k_point_error": true, "anisotropy_field_T": 0.097, "magnetic_hardness_parameter": 0.15, "bound_on_the_energy_product_kJ_per_m3": 160, "spin_magnetisation_T": 2.18, "orbital_moments_μB": {"spins along a": {"Fe": 0.051, "Co2": 0.07, "Co3": 0.073, "Co1": 0.067}, "spins along c": {"Fe": 0.051, "Co2": 0.069, "Co3": 0.073, "Co1": 0.066}}}, "structure": {"cell": {"a": 2.811, "b": 11.928, "c": 3.978}, "sites": [["Fe", "2a", 0, 0, 0], ["Co", "2c", 0.5, 0, 0.5], ["Co", "4i", 0, 0.3347, 0], ["Co", "4j", 0, 0.1678, 0.5]], "relaxed_in": "r²SCAN", "starting_structure": "a calculated one from the Alexandria database"}, "ground_state": {"method": "r²SCAN", "program": "dft", "energy_above_hull_meV_per_atom": 3, "magnetic_order": "ferromagnetic"}, "notes_on_the_results": {"notes": ["Spin–orbit coupling is added to the collinear state by second variation. In r²SCAN the spin moments within atomic spheres are Fe 3.01, Co2 2.01, Co3 2.09, Co1 1.99 μB. The magnetic atoms are taken to be those of Fe, Co2, Co3 and Co1.", "The easiest direction is a. Spins along c cost 0.0058 meV per magnetic atom more, and along b, the hardest, 0.0148. The barrier between the first two is K = 0.084 MJ/m³, to within about 0.020 from the k-points and how they are summed.", "In meV per magnetic atom, the energy along c less that along a is made of +0.0035 from spin–orbit coupling in second variation with smearing, +0.0014 from removing the smearing and +0.0009 from the dipolar fields between the atoms (without a sample's shape). Half the change in each element's spin–orbit energy is Fe −0.0008, Co +0.0042. That splits what two elements cause together equally between them, and would add up to the first part if second order were exact.", "Orbital moments are means over a site's atoms, projected on orthogonalised (Löwdin) atomic orbitals, in second variation, and positive where parallel to the atom's spin.", "The dipolar part is summed over the spin density of the run without spin–orbit coupling. It leaves out each atom's field on itself, taking an atom to be all the points that lie nearest to it.", "In its projected form, r²SCAN sees the spin density only along the direction that is being tested, so a tilt of the spins away from that direction has no exchange field.", "The finest k-mesh has 6,000 points. The directions' energies are summed on it by tetrahedra, which have no smearing but converge more slowly with the k-mesh. The density, the spin and orbital moments and the elements' shares have a Gaussian smearing of 0.1 eV. The PAW data and the cutoff, of 561 eV, are the defaults of the DFT code.", "The remaining notes are on the crystal's structure and ground state.", "The crystal's relaxation moved far from the starting structure.", "The crystal's relaxation began in space group Amm2 with 6 atoms in the primitive cell, and ended within 0.03 Å of the higher symmetry of space group Cmmm."]}, "run_times": {"this_property": ["r²SCAN single point (6 atoms, 750 k-points, spin-polarised): 42 s on 4 vCPUs (Intel Xeon).", "NumPy and SciPy, dipolar sum over the spin density: 4 s on 4 vCPUs (Intel Xeon).", "r²SCAN single point with force-theorem magnetic anisotropy, continued from the converged state (6 atoms, 750 k-points, 6,000-point k-mesh for the non-self-consistent bands, spin-polarised): 7.3 min on 4 vCPUs (Intel Xeon).", "Together these used 32 vCPU-minutes."]}}